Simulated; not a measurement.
{"formula": "BaYMn2O5", "space_group": "P4/nmm", "property": "vacancy", "of": {"defect": "Mn vacancy", "site": ["Mn", "2c", 0.25, 0.25, 0.2604], "charge": 0}, "method": {"name": "r²SCAN+U (U = 1.7 eV on Mn) supercell, relaxed in a fixed cell", "program": "dft", "known_error": ""}, "notes": ["It is in an antiferromagnetic supercell of 72 atoms that repeats every 10.9 Å.", "No start put an electron or a hole on a chosen atom, so a lower state in which one is trapped may have been missed.", "With a U, the energy of elemental Mn has a shift that is fitted to measured formation enthalpies.", "In the compound the chemical potential of Mn is at most its element's, and wherever it is lower, the vacancy costs less by as much.", "An element's sites are numbered in the order in which the structure lists them.", "The remaining notes are on the crystal's structure and ground state.", "r²SCAN+U can choose the wrong magnetic order, or give one to a crystal that really has none."], "caution": "The crystal's structure or ground state is in some doubt; see the notes after the results.", "values": {"formation_energy_with_its_atom_put_in_its_element_eV": 2.77, "the_same_with_no_atom_moved_eV": 4.72, "element_as": "Mn's fitted energy", "change_of_net_moment_muB": 5.7}, "structure": {"origin_choice": 2, "cell": {"a": 5.564, "c": 7.611}, "sites": [["Ba", "2a", 0.75, 0.25, 0], ["Y", "2b", 0.75, 0.25, 0.5], ["Mn", "2c", 0.25, 0.25, 0.2604], ["Mn", "2c", 0.25, 0.25, 0.7253], ["O", "2c", 0.25, 0.25, 0.9952], ["O", "8j", 0.0063, 0.0063, 0.6841]], "relaxed_in": "r²SCAN+U (U = 1.7 eV on Mn)", "starting_structure": "a measured one from the Crystallography Open Database"}, "ground_state": {"method": "r²SCAN+U", "program": "dft", "energy_above_hull_meV_per_atom": 0, "magnetic_order": "antiferromagnetic", "kind_of_order_is_decided_in_this_method": false}, "notes_on_the_results": {"notes": ["Of the sites that DFT relaxed, the cheapest is Mn1.", "Relaxing moves the nearest atoms: 5 O by 0.15 Å outwards.", "One Mn lies 7.6 Å away, about as far as the supercell reaches, yet its bond to one O, which is 5.9 Å from the defect, goes from 2.06 to 1.95 Å. So the distortion may be that of the defect and its copies together, and a lone one's may differ. A learned potential (PET-OMat) gave DFT its first guesses. It finds the crystal itself ready to distort, which may be its own error, so it didn't look for other minima, and one may be lower. Also relaxed: Mn2, at the same energy (its largest move is O's 0.25 Å).", "The remaining notes are on the crystal's structure and ground state.", "The Mn ions lie on a symmetry axis and, by a rough count from the net moment, may have their d level partly filled, and no run started from a Jahn–Teller distortion that alternates from ion to ion. So r²SCAN+U could have missed a gap that needs such a distortion, or an order of the orbitals or charges.", "The crystal comes out as a metal with its U, which suits insulators: a U favours moments, and an order of charges or orbitals that would open a gap can be missed."]}, "run_times": {"this_property": ["The learned potential PET-OMat, relaxations of a supercell with a vacancy (71 atoms, 2 defect positions): 66 s on 16 vCPUs (AMD EPYC).", "r²SCAN+U relaxation in a fixed cell, 3 runs (16 k-points, spin-polarised): from 81 s (71 atoms, 8 steps) to 1.7 min (71 atoms, 10 steps) on 16 vCPUs (AMD EPYC), summing to 4.5 min.", "r²SCAN+U single point, 5 runs (spin-polarised): from 30 s (18 atoms, 576 k-points) to 3.8 min (71 atoms, 144 k-points) on 16 vCPUs (AMD EPYC), summing to 9.1 min.", "r²SCAN+U single point (18 atoms, 64 k-points, spin-polarised): 19 s on 4 vCPUs (AMD EPYC).", "Together these used 4.0 vCPU-hours.", "Its runs, timed or not, include those on the perfect crystal, but not any shared ones behind its element's energy."]}}